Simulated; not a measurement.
{"formula": "Zr5Si3", "space_group": "P6_3/mcm", "property": "a calculation that gave no result", "of": "relaxed structure and ground state", "method": {"name": "AM05", "program": "VASP 6.6.1", "in_general": "The crystal is relaxed with density functional theory in VASP, a plane-wave PAW code, using AM05, a GGA functional, with spin. DFT starts from a learned potential's guess (PET-MAD or PET-OMat) where that lies near the starting structure, and from the starting structure too where the guess goes far. A few collinear magnetic orders are tried wherever a moment survives, and the relaxation keeps the starting symmetry unless such an order lowers it. All this is at 0 K, for perfectly ordered crystals, without zero-point energy, spin–orbit coupling, a Hubbard U or long-range dispersion forces. VASP gives the energies, forces and stresses, and our own optimiser moves the atoms and the cell, with the stress corrected for the finite cutoff."}, "notes": ["Its times may leave out other runs that it had begun."], "structure": {"relaxed_in": null, "starting_structure": "a measured one from the Crystallography Open Database", "before_relaxation": {"space_group": "P6_3/mcm", "cell": {"a": 7.886, "c": 5.558}, "sites": [["Zr", "4d", "1/3", "2/3", 0], ["Zr", "6g", 0.25, 0, 0.25], ["Si", "6g", 0.61, 0, 0.25]]}}, "notes_on_the_results": {"notes": ["The electrons did not reach self-consistency."]}, "run_times": {"this_calculation": ["VASP, AM05 single point, with its SCF unconverged, 2 runs (16 atoms, 36 k-points, spin-polarised, light settings): 10 to 16 min each on 32 vCPUs.", "VASP, check of an input that wasn't run, unfinished: 2 s on 32 vCPUs (Intel Xeon).", "Together these used 14 vCPU-hours."]}}